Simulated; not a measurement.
{"formula": "BaSrCu", "space_group": "Pm", "property": "orbital make-up of the electronic states", "method": {"name": "r²SCAN+rVV10, with Löwdin's projections of the states", "program": "our DFT code", "known_error": "In our tests on 61 crystals, our DFT code and VASP agreed within 0.05 eV on a centre and 1 point on a share nine times in ten, but another choice of orbitals often changes a share by 10 to 60% of itself, and typically moves a centre by 0.1 eV, or by 0.3 for an early metal's d and 0.7 for a metal's p."}, "notes": ["Our DFT code projects the states on free atoms' orbitals, made orthogonal by Löwdin's method, and our own script averages over energy, so counts and shares are approximate.", "A shell's centre is the mean energy of the middle 80% of its filled states, over all its element's atoms, and its marks are the means around their 10% and 90% points. Its count includes its share of the bonds, so a formally empty shell has one too.", "Energies are from the Fermi level, and states are counted down to −12 eV, or −17 for Ba 5p. A shell may have gaps between its marks, so its centre is a mean and needn't be a level. Weight in a distant band can pull a mark far out, and the centre too.", "Densities of states are of both spins, and are converged to about 5%, except beside narrow peaks and in dips. Those at the Fermi level are averaged over about 0.1 eV, so beside a steep edge they take in its tail.", "The rest of the states lies in shells that aren't named, such as most elements' outer s, or in no orbital, as between the atoms. Most metals' empty p shells aren't projected on, so their neighbours' counts and shares take in part of that weight.", "The empty d shells of Ba and Sr are projected on for the shares, and not for the counts.", "The d shells of Ba and Sr are wide enough to take in part of the neighbours' states, so their weight at the Fermi level can be too high.", "These states are calculated without spin–orbit coupling, which would split Ba 5p."], "caution": "The crystal's structure or ground state is in some doubt; see the notes after the results.", "values": {"filled_shells": {"Ba 5p": {"electrons_per_atom": 6.0, "centre_eV": -14.46, "lower_mark_eV": -14.7, "upper_mark_eV": -14.3}, "Cu 3d": {"electrons_per_atom": 9.9, "centre_eV": -3.03, "lower_mark_eV": -3.6, "upper_mark_eV": -2.4}}, "states_at_the_fermi_level_per_eV_per_atom": 0.59, "mean_states_per_eV_per_atom_in_ranges_from_the_fermi_level": {"−1.5 to 0 eV": 0.63, "−0.3 to 0 eV": 0.7, "0 to 0.3 eV": 0.82, "0 to 1.5 eV": 1.18}, "shares_at_the_fermi_level_percent": {"Ba 5d": 43, "Sr 4d": 29, "Cu 3d": 2, "the rest": 26}, "states_at_the_fermi_level_per_eV_per_atom_of_its_element": {"Ba 5d": 0.76, "Sr 4d": 0.51, "Cu 3d": 0.039}}, "structure": {"cell": {"a": 7.678, "b": 4.35, "c": 8.18, "beta": 109.1}, "sites": [["Ba", "1a", 0, 0, 0], ["Ba", "1a", 0.1584, 0, 0.5252], ["Sr", "1b", 0.503, 0.5, 0.0247], ["Sr", "1b", 0.6521, 0.5, 0.5366], ["Cu", "1a", 0.407, 0, 0.2728], ["Cu", "1b", 0.2685, 0.5, 0.2689]], "relaxed_in": "r²SCAN+rVV10", "starting_structure": "a calculated one from the Alexandria database"}, "ground_state": {"method": "r²SCAN+rVV10", "program": "our DFT code", "energy_above_hull_meV_per_atom": 63, "magnetic_order": "ferromagnetic", "kind_of_order_is_decided_in_this_method": false}, "notes_on_the_results": {"notes": ["Within 1.5 eV of the Fermi level the density of states, per eV and atom and averaged over about 0.1 eV, is highest (1.44) at +1.20 eV. Within 1.5 eV of the Fermi level it is lowest (0.46) at −1.10 eV.", "The remaining notes are on the crystal's structure and ground state.", "The magnetic order is undecided, since no order with opposed spins was tried. DFT often gives a metal weak moments that the real one lacks, so this one's may not be real."]}, "run_times": {"this_property": ["Our DFT code, r²SCAN+rVV10 single point with density of states, 2 runs (6 atoms, 360 k-points, 1,215-point k-mesh for the density of states, spin-polarised): 12 to 16 min each on 16 vCPUs (Intel Xeon).", "Of these, the runs added for the analysis of the shells (methods run: r²SCAN+rVV10) used 4.2 vCPU-hours.", "Of these, the runs added for the analysis of the Fermi level (methods run: r²SCAN+rVV10) used 3.2 vCPU-hours.", "A calculation may also rest on runs that weren't added for it."]}}